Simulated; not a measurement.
{"formula": "Ti3MoMn4", "space_group": "P4/mmm", "property": "magnetic ground state among collinear orders", "method": {"name": "r²SCAN", "program": "dft", "known_error": "On metals of V to Ni other than oxides and halides in our tests, it told rightly whether a magnet has a net moment or is an antiferromagnet in 82 of 96, made strong magnets' net moments 14% too large on average, and gave moments to 13 of 22 that have no magnetic order. Its competing phases and elements may have used any of our builds. Put on one zero, their energies agreed within 0.13 meV per atom in nine of ten, but about one magnetic run in fifty ended in another state."}, "notes": ["The moments are spins alone, and a site's is that within a sphere whose radius is about 0.4 of its atom's shortest bond.", "A label such as Ti1 counts that element's sites, in the structure's order.", "Plain r²SCAN's moments in the antiferromagnetic metals that we tested were about right where the measured ones are large, but 1 to 2 μB too high where those are about 2 μB or less. Plain r²SCAN also gives moments, small or large, to many metals that have no magnetic order."], "caution": "Some of these results are doubtful; see the notes after them.", "values": {"magnetic_order": "antiferromagnetic", "kind_of_order_is_decided_in_this_method": true, "net_moment_μB_per_formula_unit": 0.0, "site_moments_μB": {"Ti1": [0.72, -0.72], "Ti2": [0.43, -0.43], "Mn1": [1.8, -1.8], "Mn2": [0.23, -0.23]}, "list_of_orders": [{"order": "the ground state's order (spins opposed in all of the Mn1–Ti1 pairs at 2.59 Å, none of the Mn1–Mn1 pairs at 2.98 Å, none at 3.01 Å and all at 8.97 Å)", "energy_meV_per_magnetic_atom": -4.4}, {"order": "spins opposed in all of the Mn1–Ti1 pairs at 2.59 Å, none of the Mn1–Mn1 pairs at 2.98 Å, none at 3.01 Å and none at 8.97 Å", "energy_meV_per_magnetic_atom": 0}, {"order": "spins opposed in none of the Mn1–Mn1 pairs at 2.98 Å, all at 3.01 Å and all at 8.97 Å (no moment on Ti)", "energy_meV_per_magnetic_atom": 71}]}, "structure": {"cell": {"a": 2.978, "c": 11.999}, "sites": [["Ti", "1a", 0, 0, 0], ["Ti", "2g", 0, 0, 0.2531], ["Mo", "1b", 0, 0, 0.5], ["Mn", "2h", 0.5, 0.5, 0.1255], ["Mn", "2h", 0.5, 0.5, 0.3794]], "relaxed_in": "r²SCAN", "starting_structure": "a calculated one from the Alexandria database"}, "ground_state": {"method": "r²SCAN", "program": "dft", "energy_above_hull_meV_per_atom": 71}, "notes_on_the_results": {"notes": ["By their coarse meshes of k-points, the list's energies can be several meV off.", "Spins are parallel out to 8.94 Å, and opposed in all of the Mn1–Mn1 pairs at 8.99 Å and in none at 9.42 Å. That leaves out the Mn atoms with smaller moments. The spins form (001) layers 3.0 to 9.0 Å apart, two up and two down.", "This is the lowest state found from 38 collinear starts. The list's distances and energies, per magnetic atom, are from rougher runs with fewer k-points, on the structure relaxed from parallel spins. With the two compared states relaxed and with the full k-points, this state lies 4.8 meV per magnetic atom below the state that parallel spins led to. Some spins of a parallel start turned over by themselves, so there is no relaxed parallel state to compare with. The list leaves out further states, from +135 up. The atoms that count as magnetic here are half of the Mn."]}}